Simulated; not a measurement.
{"formula": "GeS2", "space_group": "P4_2/nmc", "property": "point defect", "of": {"defect": "P on S's site"}, "method": {"name": "r²SCAN+rVV10 supercell at one k-point, searched from several starting structures in PBEsol, corrected for its size, and set against HSE06's band edges", "program": "VASP 6.6.1, with our DFT code for the band edges and the permittivity, and pydefect 0.10.1 for the correction", "known_error": "Twenty-four acceptors' levels were 0.26 eV from measured ones on average, and mostly too deep; formation energies were 0.5 eV off for Schottky and Frenkel pairs, nearly all in halides, and a like calculation of neutral oxygen vacancies was 0.8 eV off."}, "notes": ["Charges from +1 to −1 were calculated, in a supercell of 48 atoms whose images lie 9.8 Å apart. There, at one mean-value k-point, away from Γ, VASP relaxed nine defect structures with PBEsol, and then, with r²SCAN+rVV10, the best at each charge that the defect held. A relaxation stops, often at its first step in the second functional, once it is predicted to gain under 4 meV more in the first or 8 meV in the second, and that gain is counted. One that runs out of steps may have up to 50 meV left. The size correction (after Kumagai and Oba) uses a static permittivity of 5.2 to 10.1 by axis.", "Only the nearest neighbours are listed, so longer bonds may be left out.", "The remaining notes are on the crystal's structure and ground state.", "A real form can lie above another if it is made at high pressure or temperature. DFT can also misrank two forms, as r²SCAN puts rutile above anatase, and hcp Co above bcc.", "The gap in r²SCAN+rVV10 is typically 20 to 30% too narrow, by our tests."], "caution": "The crystal's structure or ground state is in some doubt; see the notes after the results.", "values": {"host_band_gap_eV": 2.26, "stable_charges": [1, 0, -1], "transition_levels": [{"charges": "+1/0", "above_valence_band_eV": 1.06, "below_conduction_band_eV": 1.2}, {"charges": "0/-1", "above_valence_band_eV": 1.65, "below_conduction_band_eV": 0.62}], "formation_energy_with_fermi_level_at_valence_band_top_eV": {"+1": -0.07, "0": 0.99, "-1": 2.64}, "formation_energy_with_fermi_level_in_mid_gap_eV": 0.99, "growth_for_these_energies": {"favours_the_defect": "most", "chemical_potentials_from_elements_at_0_K_eV": {"P": -0.12, "S": -0.56}, "in_equilibrium_with": ["solid GePS (structure by analogy)"]}, "unpaired_electrons": {"+1": 0, "0": 1, "-1": 0}, "capture_of_a_carrier": {"charge_before": -1, "captures": "hole", "zero_phonon_line_eV": 1.65, "relaxation_energy_eV": 0.4, "mean_phonon_energy_meV": 32, "huang_rhys_factor": 12.6, "classical_barrier_to_nonradiative_capture_eV": 0.96, "emission_peak_if_radiative_eV": 1.24, "emission_width_at_300_K_eV": 0.36}}, "structure": {"origin_choice": 2, "cell": {"a": 3.476, "c": 11.006}, "sites": [["Ge", "2a", 0.75, 0.25, 0.75], ["S", "4d", 0.25, 0.25, 0.1221]], "relaxed_in": "r²SCAN+rVV10", "starting_structure": "a calculated one from the Materials Project"}, "ground_state": {"method": "r²SCAN+rVV10", "program": "our DFT code", "energy_above_hull_meV_per_atom": 26, "magnetic_order": "none"}, "notes_on_the_results": {"notes": ["Aligned by the mean electrostatic potential, HSE06's valence-band top lies 0.46 eV below r²SCAN+rVV10's, and its conduction-band bottom 0.25 eV above r²SCAN+rVV10's, whose gap is 1.56 eV with the supercell's settings. Unless it is said below, a deep level stays put while those edges move, so its depth changes by that edge's shift.", "At a charge of −1, it has 2 Ge at 2.25 Å, where S had 2 Ge at 2.24 Å, and lies 0.3 Å off the site. At a charge of 0, with one unpaired electron and 65% of the atoms' spin on one P, it has 2 Ge at 2.32 Å, where S had 2 Ge at 2.24 Å. At a charge of +1, it has 1 S at 2.16 Å and 2 Ge at 2.41 Å, where S had 2 Ge at 2.24 Å, and lies 0.6 Å off the site, and one S atom has moved 0.7 Å towards the defect's site.", "At a charge of −1 the defect can capture a hole from the valence-band top, which frees 1.65 eV. The atoms then move, by 3.4 amu^½ Å in mass-weighted distance, and give 0.40 eV to phonons, so the emission peaks at 1.24 eV. Of that relaxation, 0.11 eV is the correction for the cell's size, mostly for the ions' polarisation beyond it. The motion and its forces are only those within the cell. By the forces that set off that motion, the phonons' mean energy is 32 meV, and so the Huang–Rhys factor is 13. That makes the band 0.27 eV wide at half its height in the cold, and 0.36 eV at 300 K. The two states' parabolas cross 0.96 eV up, which is the classical barrier to capture without light. Any error in HSE06's gap passes into these energies. Stiff modes rule the phonons' mean energy, so the Huang–Rhys factor is a lower bound. In our tests in GaN, this method's emission peaks were 0.15 to 0.9 eV too low.", "With the Fermi level less than 0.07 eV above the valence-band top its energy is below zero, so it would form until it had pushed the Fermi level back.", "The remaining notes are on the crystal's structure and ground state.", "The crystal lies 26 meV per atom above another structure of this formula, a measured one (COD 1528803) in space group I-42d, whose strongest bonds, judged by their lengths, form a three-dimensional network."]}, "run_times": {"this_property": ["Our DFT code, r²SCAN single point, 2 runs (6 atoms): 6 s (64 k-points) and 7 s (288 k-points) on 4 vCPUs (AMD EPYC).", "Our DFT code, r²SCAN single point with band energies, 2 runs (6 atoms, 64 k-points): 7 s (bands at 21 k-points) and 8 s (bands at 67 k-points) on 4 vCPUs (AMD EPYC).", "Our DFT code, HSE06 single point with band energies (6 atoms, 98 k-points, bands at 4 k-points): 30 s on 16 vCPUs (AMD EPYC).", "Our DFT code, r²SCAN single point with band energies (6 atoms, 144 k-points, bands at 4 k-points): 6 s on 4 vCPUs (AMD EPYC).", "Our DFT code, r²SCAN DFPT Γ-point phonons, permittivity and Born charges with their ground state (6 atoms, 128 k-points, 432-point k-mesh for the density and further k-points of its own for the field's response): 29 s on 16 vCPUs (AMD EPYC).", "pydefect, finite-size charge corrections, 9 runs: 2 to 3 s each on 4 vCPUs, summing to 22 s.", "Its runs, timed or not, include those on the perfect crystal, and any on an element, but not those behind its hull of competing phases."]}}